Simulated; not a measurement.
{"formula": "Al2SiO5", "space_group": "Pnnm", "property": "vacancy", "of": {"defect": "Al vacancy", "site": ["Al", "4e", 0, 0, 0.2418], "charge": 0}, "method": {"name": "r²SCAN supercell, relaxed in a fixed cell", "program": "dft", "known_error": "In 25 pure metals the vacancy's energy was 0.3 eV from the measured one on average and up to 1.1 eV off, and five vacancies other than O's in compounds with a gap were 0.2 to 1.1 eV too low; no alloy or metallic compound was checked, and of magnetic compounds only two oxides, whose O vacancies were 0.3 and 0.9 eV too high."}, "notes": ["Those differ slightly, which adds to the error of any difference between the runs, and can by itself fail a check.", "It is in a supercell of 128 atoms that repeats every 11.1 Å.", "In the compound the chemical potential of Al is at most its element's, and wherever it is lower, the vacancy costs less by as much.", "Only the neutral defect was calculated, though in a crystal with a gap a charged one may cost less.", "An element's sites are numbered in the order in which the structure lists them.", "The remaining notes are on the crystal's structure and ground state.", "The gap in r²SCAN is typically 20 to 30% too narrow, by our tests."], "caution": "Some of these results are doubtful; see the notes after them.", "structure": {"cell": {"a": 7.791, "b": 7.897, "c": 5.558}, "sites": [["Al", "4e", 0, 0, 0.2418], ["Al", "4g", 0.1297, 0.3612, 0], ["Si", "4g", 0.2462, 0.7484, 0], ["O", "4g", 0.0773, 0.1371, 0], ["O", "4g", 0.1029, 0.5999, 0], ["O", "4g", 0.4247, 0.6376, 0], ["O", "8h", 0.2298, 0.8666, 0.2396]], "relaxed_in": "r²SCAN", "starting_structure": "a measured one from the Crystallography Open Database"}, "values": {"formation_energy_with_its_atom_put_in_its_element_eV": 12.95, "the_same_with_no_atom_moved_eV": 14.69, "element_as": "fcc Al (space group Fm-3m)", "change_of_net_moment_muB": 1.0}, "ground_state": {"method": "r²SCAN", "program": "dft", "energy_above_hull_meV_per_atom": 0, "magnetic_order": "none"}, "notes_on_the_results": {"notes": ["Of the sites that DFT relaxed, the cheapest is Al1.", "Relaxing moves the nearest atoms: 6 O by between 0.88 Å inwards and 0.32 Å outwards. That counts only the distance from the site, and the whole move is up to 1.40 Å. The distances that shorten by 0.4 Å or more, to under 3.6 Å, are 1 O–O from 2.48 to 1.37 Å, 1 O–Si from 3.34 to 2.79 Å, 1 Al–O from 4.25 to 3.06 Å, 1 O–O from 3.72 to 2.79 Å and 1 O–O from 4.25 to 3.08 Å.", "The crystal's gap in r²SCAN is 5.67 eV, and the vacancy leaves 1.0 empty states in it, about 1.5 eV above the valence band. Its filled levels lie up to about 0.2 eV above the valence band.", "Many real oxides, nitrides and halides trap a hole on one or two anions beside a cation's vacancy, and a functional without exact exchange tends to spread it. So such a vacancy's empty levels may lie much deeper in the gap, and nothing here shows that it is a shallow acceptor.", "A learned potential (PET-OMat) gave DFT its first guesses. It also pushed the atoms around this vacancy to look for other minima, and the lowest that it reached in that way led DFT to the form that counts. Such a search can miss a still lower one. Eight further starting structures for DFT had a new bond between two of the vacancy's anions. Those gave no clearly lower form. Also relaxed: Al2 from a starting structure with bonded anions, 0.46 eV higher (its largest move is O's 0.87 Å, its shortest new contact is O–O at 1.47 Å and its highest filled level lies about 0.4 eV above the valence band); Al1 from its first guess, 0.52 eV higher (its largest move is O's 0.30 Å); Al2 from a starting structure with bonded anions, 0.65 eV higher (its largest move is O's 0.83 Å, its shortest new contact is O–O at 1.48 Å and its highest filled level lies about 0.4 eV above the valence band); Al1 from a starting structure with bonded anions, 0.78 eV higher; Al2 from its first guess, 0.91 eV higher; Al2 from a starting structure with bonded anions, 1.27 eV higher; Al1 from a starting structure with bonded anions, 1.58 eV higher."]}, "run_times": {"this_property": ["The learned potential PET-OMat, relaxations of a supercell with a vacancy (127 atoms, 2 defect positions): 3.7 min on 16 vCPUs (AMD EPYC).", "r²SCAN relaxation in a fixed cell, 25 runs (4 k-points): from 34 s (127 atoms, 6 steps) to 2.8 min (127 atoms, spin-polarised, 12 steps) on 16 vCPUs (AMD EPYC), summing to 35 min.", "r²SCAN single point, 25 runs (127 atoms, spin-polarised): from 30 s (4 k-points) to 2.2 min (16 k-points) on 16 vCPUs (AMD EPYC), summing to 23 min.", "r²SCAN single point, 2 runs (32 atoms): 10 s (16 k-points) and 18 s (64 k-points) on 4 vCPUs (AMD EPYC).", "r²SCAN single point, 3 runs (127 atoms, 4 k-points, spin-polarised): 2.3 to 3.0 min each on 16 vCPUs (AMD EPYC), summing to 8.1 min.", "Together these used 18 vCPU-hours.", "Its runs, timed or not, include those on the perfect crystal, but not any shared ones behind its element's energy."]}}